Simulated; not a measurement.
{"formula": "CdNiRhF6", "space_group": "P-31c", "property": "relaxed structure and formation energy", "method": {"name": "r²SCAN+U (U = 2.4 eV on Ni)", "program": "dft", "known_error": "On oxides and halides with a U in our tests, it missed measured formation enthalpies by 0.03 eV per atom and volumes by 1% on average. Its competing phases and elements may have used any of our builds. Put on one zero, their energies agreed within 0.13 meV per atom in nine of ten, but about one magnetic run in fifty ended in another state."}, "notes": ["A learned potential took the relaxation's first steps, and DFT finished it. No distortion of lower symmetry was looked for, except any that an order of spins or orbitals brings, so the crystal may be unstable against one.", "The hull is built from a list of measured and predicted phases of these elements, in the same method. Most of those were relaxed by a learned potential and then loosely by DFT, which in a few left the potential's cell as it was.", "The energies of the metals with a U, and of O₂, F₂ and Cl₂, each have a shift that is fitted to measured formation enthalpies.", "In our tests on fluorides of Cr and Co, the method favoured the metal's higher valence by about 0.2 eV per metal atom, which bears on the energy above the hull.", "The formation energy is relative to hcp Cd, Ni's fitted energy, fcc Rh and F₂'s fitted energy.", "Our list of phases has no other structure of this formula, so none was compared.", "The calculation leaves out spin–orbit coupling, which is strong on Rh, and can change or remove the moments, and with them the order and any gap.", "r²SCAN+U can choose the wrong magnetic order, or give one to a crystal that really has none."], "caution": "Some of these results are doubtful; see the notes after them.", "values": {"formation_energy_eV_per_atom": -2.015, "energy_above_hull_meV_per_atom": 132, "band_gap_eV": 0.88, "gap_is_direct": false, "least_direct_gap_eV": 0.94, "density_g_per_cm3": 5.44, "volume_Å3_per_atom": 13.15, "magnetic_order": "ferrimagnetic", "kind_of_order_is_decided_in_this_method": false, "net_moment_μB_per_formula_unit": 1.0, "dimensions_of_bonding": 3, "is_polar": false, "nearest_neighbours_Å": {"Ni–F": 2.01, "Rh–F": 2.14, "Cd–F": 2.25}, "neighbours": {"Cd": "6 F at 2.25 Å [CdF₆ octahedron]", "Ni": "6 F at 2.01 Å [NiF₆ octahedron, angles 87 to 93°]", "Rh": "6 F at 2.14 Å [RhF₆ octahedron, angles 80 to 96°]", "F": "1 Ni at 2.01 Å, 1 Rh at 2.14 Å and 1 Cd at 2.25 Å"}, "shortest_distances_of_other_pairs_Å": {"Ni–Rh": 3.1, "Cd–Ni": 3.9, "Cd–Rh": 3.9}, "lowest_mixture_of_other_formulas": [{"formula": "CdF2", "space_group": "Fm-3m", "share_of_atoms": 0.333, "formation_energy_eV_per_atom": -2.509, "structure_is_from": "the Materials Project"}, {"formula": "NiF2", "space_group": "P4_2/mnm", "share_of_atoms": 0.333, "formation_energy_eV_per_atom": -2.309, "structure_is_from": "the Materials Project"}, {"formula": "RhF3", "space_group": "R-3c", "share_of_atoms": 0.296, "formation_energy_eV_per_atom": -1.827, "structure_is_from": "the Materials Project"}, {"formula": "Rh", "share_of_atoms": 0.037}], "energy_above_that_mixture_meV_per_atom": 132}, "structure": {"cell": {"a": 5.374, "c": 9.466}, "sites": [["Cd", "2b", 0, 0, 0], ["Ni", "2c", "1/3", "2/3", 0.25], ["Rh", "2d", "2/3", "1/3", 0.25], ["F", "12i", 0.0187, 0.3541, 0.1338]], "relaxed_in": "r²SCAN+U (U = 2.4 eV on Ni)", "before_relaxation": {"source": "a calculated one from the Alexandria database", "space_group": "P-31c", "cell": {"a": 5.426, "c": 9.658}, "sites": [["Cd", "2b", 0, 0, 0], ["Ni", "2c", "1/3", "2/3", 0.25], ["Rh", "2d", "2/3", "1/3", 0.25], ["F", "12i", 0.0175, 0.355, 0.1343]]}}, "notes_on_the_results": {"notes": ["Through its 6 F, Cd shares corners with 6 Ni and 6 Rh. Through its 6 F, Ni shares edges with 3 Rh, and corners with 6 Cd. Through its 6 F, Rh shares edges with 3 Ni, and corners with 6 Cd.", "The magnetic order is undecided, since the lowest states are too close to rank with confidence.", "The gap depends on the order: in r²SCAN+U and on the same k-points, another state, with opposed spins and no net moment, has a gap that is 0.12 eV wider.", "A distortion to a lower symmetry strains the crystal by up to 2.6% and shifts atoms by up to 0.07 Å, which is averaged out in the structure that is given. Before that averaging, Rh has 6 F (2 at 2.02, 2 at 2.20 and 2 at 2.21 Å); Ni has 6 F (4 at 1.99 and 2 at 2.05 Å).", "Occupations of the d shells' natural orbitals, out of 1 for each spin, with U = 2.4 eV on Ni: Ni, majority 1.00 × 5 and minority 1.00 × 3, 0.10 × 2.", "The band gap is indirect, from Γ to a point near k = (0.44, −0.22, 0.42). Both edges of the gap belong to the minority spin. The least direct gap within one spin lies at a point near k = (0.4, −0.2, 0.48). Here k is in the reciprocal axes of the conventional cell.", "The crystal has moments on Rh, which has no U, and in our tests on such compounds the gap in r²SCAN+U was typically a third of HSE06's."]}, "run_times": {"relaxation_and_ground_state": ["The learned potential PET-OMat, first guess at the structure, which DFT may not use (18 atoms): 8 s on 4 vCPUs (Intel Xeon).", "r²SCAN+U single point, 12 runs (18 atoms): from 20 s (48 k-points, spin-polarised) to 68 s (75 k-points, spin-polarised, light settings) on 4 vCPUs (Intel Xeon), summing to 7.1 min.", "r²SCAN+U single point, 23 runs (spin-polarised): from 15 s (36 atoms, 48 k-points, light settings) to 2.3 min (36 atoms, 90 k-points) on 16 vCPUs, summing to 16 min.", "r²SCAN+U search for the lowest filling of the orbitals (18 atoms, 12 k-points, spin-polarised, light settings): 7.1 min on 4 vCPUs (Intel Xeon).", "r²SCAN+U relaxation, 3 runs (spin-polarised): from 27 s (18 atoms, 196 k-points, 6 steps) to 2.6 min (36 atoms, 54 k-points, 8 steps) on 16 vCPUs (Intel Xeon), summing to 4.2 min.", "r²SCAN+U single point with band energies, 2 runs (18 atoms, 160 k-points, spin-polarised): 34 s (bands at 16 k-points) and 59 s (bands at 164 k-points) on 16 vCPUs (Intel Xeon).", "Together these used 6.7 vCPU-hours."]}}